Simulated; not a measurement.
{"material": "Im-3m Ra(110) on P6₃/mmc Ti₂GaN(0001)", "family": "joints between two conductors", "design": {"substrate": "Ti2GaN", "film": "Ra", "fit": 1}, "method": "One abrupt interface between two stoichiometric slabs in vacuum, at 0 K, with the film strained to the substrate. Indices are on the axes of each space group's standard setting. Each crystal was relaxed beforehand in r²SCAN+rVV10 in VASP. The learned potential PET-MAD ranked its faces and endings, and with D3 chose the arrangement, and but for magnetic metals and some other magnets set the film's thinning and inner displacements and each slab's far face, which DFT holds as they are. r²SCAN+rVV10 in our DFT code (PAW, 480 eV, dipole correction) relaxed up to 6 Å on each side of the interface, and the same atoms of each slab alone, for up to three pairs of endings. The values are those of the pair with the highest work of separation less the cost of its two cuts, which is the potential's less what the bare slabs gain in DFT.", "check_against_measurements": {"summary": "The works were compared with published values for 30 pairs. The 6 pairs of solid elements, whose values rest on estimated surface energies, were 0.27 J/m² off (root mean square), but the 24 of a metal on a carbide, nitride or boride, mostly measured as liquid drops and then raised by 28% (the median by which the solid metals' calculated surface energies exceed their liquids' measured surface tensions), were 1.3 J/m² too high on average, and their differences hardly beat predicting none (1.15 against 1.26 J/m²). The work functions of 41 faces, nearly all of elements, were 0.31 eV off, and 0.11 eV too low on average. Works between other compounds, and the distance, are unchecked. About a fifth of the library was added after this comparison: most of its magnets, ordered alloys and semimetals, every crystal of over 24 atoms, and those with Pr, Nd or a noble gas.", "properties": {"work of separation": {"bar": "missed, with an error in a change of 1.18 J/m², against a bar of 0.45 and 1.44 for predicting no change", "least_change_taken_as_resolved": "1.45 J/m²"}, "contact potential": {"bar": "missed, with an error in a change of 0.41 eV, against a bar of 0.30 and 0.82 for predicting no change", "least_change_taken_as_resolved": "0.45 eV"}}}, "warnings": ["Nothing tests how far the two crystals would react in time, or whether this interface could be grown. Other faces, endings or oxygen contents can give very different values."], "substrate": {"formula": "Ti2GaN", "space_group": "P6_3/mmc", "lattice_lengths_A": [2.993, 2.993, 13.243], "face": "(0001)", "cells_in_the_ending": 1, "outer_planes_before_relaxing": "Ti, N at 1.2 Å, Ti at 2.3 Å", "on_the_relaxed_bare_face": "each element's outermost atom lies at a depth of 0.0 Å for Ti, 1.1 Å for N and 4.4 Å for Ga", "bare_work_function_eV": 4.87}, "film": {"formula": "Ra", "space_group": "Im-3m", "lattice_lengths_A": [5.197, 5.197, 5.197], "face": "(110)", "cells_in_the_ending": 1, "outer_planes_before_relaxing": "Ra, Ra at 3.7 Å", "note": "The lattice lengths are the unstrained crystal's, and the bare levels the strained film's.", "bare_work_function_eV": 2.38}, "fit": "3 cells of Ra(110) on 7 of Ti₂GaN(0001), with [001] along [1-100], in 54.3 Å² and 68 atoms; the film is strained by −0.2% and −5.0% in the plane and +0.9% along its normal", "values": {"work_of_separation_J_per_m2": 1.8, "shortest_distance_across_A": 3.18, "contact_potential_eV": -2.49}, "standard_errors": {"work_of_separation_J_per_m2": 0.06, "contact_potential_eV": 0.32, "shortest_distance_across_A": 0.02}, "definitions": {"work_of_separation_J_per_m2": "The energy to part the interface into two relaxed slabs, with the film still strained.", "shortest_distance_across_A": "The shortest distance between an atom of the substrate and one of the film.", "contact_potential_eV": "The film's work function less the substrate's, on the bare faces that join.", "standard_errors": "Rough allowances for tied endings, a field in a slab, charge in r²SCAN's bands or a semimetal's gap on the k-mesh. They aren't statistical, and leave out the method's own error."}, "search": ["the learned potential PET-MAD, with D3's dispersion, relaxed 32 placings of 2 pairs of endings, and has a work of separation of 1.78 J/m² for this one", "Ti₂GaN ends, before relaxing and in one cell of its face, in Ti, N at 1.2 Å, Ti at 2.3 Å"], "other_endings": ["in the same DFT with Ti₂GaN ending in Ga, Ti at 2.2 Å, which ranks 0.12 J/m² behind: contact potential −1.84 eV and work of separation 1.68 J/m², with a bare work function of 4.23 eV for Ti₂GaN and Ra–Ga nearest across (its joined cell's furthest atom, of Ga, moved 1.25 Å; less sure, for a rearranged joined cell)", "another pair of endings ties with the first, in this ranking or in the potential's alone, so its values could have come first"], "bonding": "shortest distance across 3.18 Å (Ra–Ti, the film's atom first); contacts within 1.17 times their covalent radii and 0.7 Å of both atoms' shortest: Ra–Ti 11.0 per nm² at 3.18–4.05 Å", "structure": {"cell_A": [[0.0, 5.184, 0.0], [-10.476, -2.592, 0.0], [0.0, 0.0, 40.32]], "symbols": "Ga Ti N Ti Ga Ti N Ti Ga Ti N Ti Ga Ti N Ti Ga Ti N Ti Ga Ti N Ti Ga Ti N Ti Ga Ti N Ti Ga Ti N Ti Ga Ti N Ti Ga Ti N Ti Ga Ti N Ti Ga Ti N Ti Ga Ti N Ti Ra Ra Ra Ra Ra Ra Ra Ra Ra Ra Ra Ra", "substrate_atoms": 56, "positions_from_the_learned_potential_A": [[-8.98, 1.73, 7.42], [-7.49, 0.86, 9.57], [-8.98, 0.0, 10.73], [-8.98, 1.73, 11.88], [-7.48, 0.86, 14.02], [-8.96, 1.73, 16.16], [-9.01, 0.01, 17.3], [-7.49, 0.85, 18.51], [-5.99, 1.73, 7.42], [-4.49, 0.86, 9.57], [-5.99, 0.0, 10.73], [-5.99, 1.73, 11.88], [-4.49, 0.86, 14.02], [-6.01, 1.73, 16.17], [-5.96, 0.01, 17.3], [-4.47, 0.86, 18.42], [-7.49, -0.87, 7.42], [-5.99, 3.46, 9.57], [-7.49, 2.59, 10.73], [-7.49, -0.86, 11.88], [-5.99, 3.46, 14.02], [-7.48, -0.85, 16.19], [-7.48, 2.59, 17.32], [-5.97, 3.45, 18.46], [-3.0, 1.73, 7.42], [-1.5, 0.86, 9.57], [-3.0, 0.0, 10.73], [-3.0, 1.73, 11.88], [-1.5, 0.86, 14.02], [-2.98, 1.74, 16.13], [-3.02, 0.02, 17.25], [-1.5, 0.87, 18.42], [-4.49, -0.87, 7.42], [-3.0, 3.46, 9.57], [-4.49, 2.59, 10.73], [-4.49, -0.86, 11.88], [-2.99, 3.46, 14.02], [-4.5, -0.88, 16.14], [-4.49, 2.57, 17.27], [-2.99, 3.46, 18.42], [-0.0, 1.73, 7.42], [-8.98, -1.73, 9.57], [-0.0, 0.0, 10.73], [-0.01, 1.73, 11.88], [-8.98, -1.73, 14.02], [-10.47, -0.88, 16.14], [-0.0, 5.16, 17.27], [-9.0, -1.73, 18.46], [-1.5, 4.32, 7.42], [-0.0, 3.46, 9.57], [-1.5, 2.59, 10.73], [-1.5, 4.32, 11.88], [-0.0, 3.46, 14.02], [-1.51, 4.33, 16.13], [-1.47, 2.61, 17.25], [-0.02, 3.45, 18.41], [-0.62, 0.81, 32.9], [-0.63, 3.4, 29.2], [-0.55, 0.81, 25.45], [-0.28, 3.45, 21.36], [-7.61, 0.81, 32.9], [-7.61, -1.79, 29.2], [-7.5, 0.82, 25.6], [-7.49, -1.75, 21.94], [-4.12, 3.4, 32.9], [-4.12, 0.81, 29.2], [-4.0, 3.41, 25.48], [-4.22, 0.86, 21.37]], "relaxed_positions_A": [[-8.98, 1.73, 7.42], [-7.49, 0.86, 9.57], [-8.98, 0.0, 10.73], [-8.98, 1.73, 11.88], [-7.48, 0.86, 14.02], [-8.98, 1.72, 16.18], [-8.97, -0.0, 17.33], [-7.48, 0.85, 18.5], [-5.99, 1.73, 7.42], [-4.49, 0.86, 9.57], [-5.99, 0.0, 10.73], [-5.99, 1.73, 11.88], [-4.49, 0.86, 14.02], [-5.99, 1.72, 16.18], [-5.99, -0.0, 17.33], [-4.49, 0.86, 18.43], [-7.49, -0.87, 7.42], [-5.99, 3.46, 9.57], [-7.49, 2.59, 10.73], [-7.49, -0.86, 11.88], [-5.99, 3.46, 14.02], [-7.49, -0.87, 16.18], [-7.48, 2.58, 17.34], [-5.99, 3.46, 18.46], [-3.0, 1.73, 7.42], [-1.5, 0.86, 9.57], [-3.0, 0.0, 10.73], [-3.0, 1.73, 11.88], [-1.5, 0.86, 14.02], [-2.99, 1.72, 16.18], [-2.99, -0.01, 17.33], [-1.5, 0.86, 18.49], [-4.49, -0.87, 7.42], [-3.0, 3.46, 9.57], [-4.49, 2.59, 10.73], [-4.49, -0.86, 11.88], [-2.99, 3.46, 14.02], [-4.49, -0.87, 16.18], [-4.49, 2.59, 17.34], [-2.99, 3.45, 18.49], [-0.0, 1.73, 7.42], [-8.98, -1.73, 9.57], [-0.0, 0.0, 10.73], [-0.01, 1.73, 11.88], [-8.98, -1.73, 14.02], [-10.48, -0.87, 16.18], [-0.0, 5.18, 17.34], [-8.97, -1.73, 18.46], [-1.5, 4.32, 7.42], [-0.0, 3.46, 9.57], [-1.5, 2.59, 10.73], [-1.5, 4.32, 11.88], [0.0, 3.46, 14.02], [-1.5, 4.32, 16.18], [-1.5, 2.58, 17.33], [-0.0, 3.46, 18.43], [-0.51, 0.83, 32.71], [-0.52, 3.43, 29.01], [-0.51, 0.83, 25.34], [-0.45, 3.42, 21.58], [-7.5, 0.83, 32.71], [-7.5, -1.76, 29.01], [-7.49, 0.83, 25.37], [-7.47, -1.76, 21.59], [-4.01, 3.42, 32.71], [-4.01, 0.83, 29.01], [-4.01, 3.42, 25.35], [-4.0, 0.83, 21.6]], "largest_force_eV_per_A": 0.059}, "run_times": ["structure search with the learned potential PET-MAD and D3 (68 atoms): 119 s on 16 vCPUs (AMD EPYC).", "r²SCAN+rVV10 relaxation of a slab in our DFT code, 3 runs (12 to 68 atoms): 85 to 1,632 s each on 16 vCPUs (AMD EPYC, Intel Xeon).", "r²SCAN+rVV10 single point of a slab in our DFT code, 3 runs (12 to 68 atoms): 25 to 1,247 s each on 16 vCPUs (AMD EPYC).", "r²SCAN+rVV10 relaxation of a slab in our DFT code, 2 runs (56 atoms): 40 to 61 s each on 16 vCPUs (AMD EPYC).", "r²SCAN+rVV10 single point of a slab in our DFT code, 2 runs (56 atoms): 51 to 83 s each on 16 vCPUs (AMD EPYC)."]}